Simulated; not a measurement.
{"material": "Ni2Al3", "space_group": "P-3m1 (164)", "method": "Plane-wave PAW DFT in our DFT code, on a perfect, fully ordered crystal, which may really be disordered, or stable only at another pressure or temperature. The main method, r²SCAN, relaxed it at 0 K within its space group, and searched its primitive cell for a lower electronic or magnetic state. Its Fermi surface is in r²SCAN, PBEsol, LAK (the meta-GGA of Lebeda, Aschebrock and Kümmel) and HSE06, all from that structure and any moments, with no further search. Spin–orbit coupling is left out unless it's named. The interpolated bands were cut into sheets at a row of energies, for a thermal mean at 295 K, and Chambers's formula was summed over the electrons' semiclassical orbits on them, without magnetic breakdown. Except in any section on phonons, the scattering isn't calculated. Every state is assumed to have either the same mean free path λ or the same relaxation time, whose size then cancels from the weak-field Hall coefficient.", "definitions": "The Hall tensor R is that of E = (R B) × J, and is negative for electrons. Its mean is a third of its trace. The Hall density is 1/|eR|, from that mean, and counts the carriers only for a single round pocket. ρλ is the resistivity times an equal path, and its mean is that of the mean conductivity. The Hall mobility is the size of the mean R over the mean resistivity, so in an anisotropic metal it mixes directions. It's left out where the anisotropy is extreme, or puts it above the mobility for every choice of axes. The ballistic conductance is per area of the named plane. x lies along a, y in the plane of a and b, and z at right angles to both.", "tests": "Our tests, as shares of a Hall tensor's largest component (or of 0.5e-10 m³/C, if that is more), for assumed scattering: in the main method, finer meshes and sheets moved about 4,000 metals' tensors at 0 K by a median 0.3%, about one in 100 by over 10%, and the worst by 56%. Our own sum over the triangles stands in for the orbits where the usual sheets failed, where ρλ differs over tenfold between directions, or where the tensors at 0 and 295 K lie very far apart. In PBEsol, VASP with BoltzTraP2 repeated 131 cells of up to 8 atoms within a median 2.5% for equal paths and 5% for equal times, though a tenth were over about 20% off, and the worst 73%. The finer settings moved the mean transverse magnetoresistance at 100 T nm by a median 0.3% of itself and up to 20%, where it's over 0.001%. HSE06's k-mesh is twice as coarse as the others', and neither it nor the phonons' meshes were tested.", "lab_check": "Our Hall coefficients missed their lab check, which was fixed beforehand for equal paths. In 15 nonmagnetic compounds at room temperature, two of them silicides and none an aluminide, the main method's differed from the measured ones by a median 59%, with one sign wrong, and 5 of 14 elements' signs were wrong too. For equal times the compounds' differed by 57%, with no sign wrong. With the phonons' own scattering they differed by 39%, with no sign wrong, in the 14 that gave a value. Most of the measurements are of films or were read off figures, and three doubtful ones were left out. Other studies of three of our worst misses, which we looked for only afterwards, differ from those used by up to tenfold and lie nearer to ours, so these figures may overstate our errors up to twofold.", "series": ["The Al–Ni system: Hall coefficients", "Crystals in P-3m1 with 2 Ni and 1+2 X in the primitive cell: Hall coefficients", "Crystals in P-3m1 with 1+2 Al and 2 X in the primitive cell: Hall coefficients"], "doubts": ["Some of these results are doubtful; see the notes after them."], "with_the_phonons'_scattering": {"method": "The linearised Boltzmann equation was solved at 295 K, at each functional's own 0 K lattice and without spin–orbit coupling, with harmonic phonons and their couplings from density-functional perturbation theory. It leaves out thermal expansion, anharmonicity, defects and all other scattering. The mean free path is ρλ over the resistivity, averaged over three axes.", "by_method": {"r²SCAN": {"Hall_coefficient_1e-10_m3_C": {"field along a": 2.47, "field along c": 3.8, "mean": 2.92}, "resistivity_uohm_cm": {"along a": 4.39, "along c": 6.39, "mean": 4.9}, "mean_free_path_nm": 29.5, "Hall_mobility_cm2_V_s": 60.0, "cell_lengths_A": [4.006, 4.006, 4.866]}}, "the_resistivity's_lab_check": "This method missed its lab check. At room temperature the main method differed from the measured phonon-limited resistivities of 10 compounds by a factor of 1.6 on average (7 too low). Studies of one compound can differ by 70%. It differed from 16 less certain values, most of which include defects' resistance, by a factor of 1.9 on average (15 too low)."}, "Hall_coefficient_at_295_K_for_assumed_scattering_1e-10_m3_C": {"r²SCAN": {"equal_mean_free_paths": {"field along a": 2.36, "field along c": 3.63, "mean": 2.78}, "equal_relaxation_times": {"field along a": 2.98, "field along c": 3.96, "mean": 3.31}}, "PBEsol": {"equal_mean_free_paths": {"field along a": 1.71, "field along c": 3.1, "mean": 2.17}, "equal_relaxation_times": {"field along a": 2.7, "field along c": 3.67, "mean": 3.02}}, "LAK": {"equal_mean_free_paths": {"field along a": 3.01, "field along c": 4.07, "mean": 3.36}, "equal_relaxation_times": {"field along a": 3.08, "field along c": 4.09, "mean": 3.42}}, "HSE06": {"equal_mean_free_paths": {"field along a": 1.81, "field along c": 3.17, "mean": 2.26}, "equal_relaxation_times": {"field along a": 2.5, "field along c": 3.61, "mean": 2.87}}}, "its_mean_for_equal_paths": {"sign": "All 4 methods with a value have it positive, though they share that assumption.", "range_across_methods_1e-10_m3_C": 1.19, "as_percent_of_their_mean_size": 45.0}, "from_that_mean": {"r²SCAN": {"sign": "as of holes", "Hall_density_1e22_per_cm3": 2.24, "Hall_density_per_atom": 0.303, "Hall_mobility_for_each_nm_of_path_cm2_V_s": 1.95}, "PBEsol": {"sign": "as of holes", "Hall_density_1e22_per_cm3": 2.87, "Hall_density_per_atom": 0.388, "Hall_mobility_for_each_nm_of_path_cm2_V_s": 1.61}, "LAK": {"sign": "as of holes", "Hall_density_1e22_per_cm3": 1.86, "Hall_density_per_atom": 0.251, "Hall_mobility_for_each_nm_of_path_cm2_V_s": 2.3}, "HSE06": {"sign": "as of holes", "Hall_density_1e22_per_cm3": 2.76, "Hall_density_per_atom": 0.373, "Hall_mobility_for_each_nm_of_path_cm2_V_s": 1.67}}, "by_band_in_r²SCAN_for_equal_paths": {"about": "The bands near the Fermi level, upwards in energy, but for those with next to no part. Two that a screw axis sticks together on a face of the zone count as one.", "bands": [{"percent_of_the_conductivity": 19.0, "part_of_the_mean_Hall_coefficient_1e-10_m3_C": 1.1}, {"percent_of_the_conductivity": 33.5, "part_of_the_mean_Hall_coefficient_1e-10_m3_C": 0.994}, {"percent_of_the_conductivity": 44.9, "part_of_the_mean_Hall_coefficient_1e-10_m3_C": 1.2}, {"percent_of_the_conductivity": 2.5, "part_of_the_mean_Hall_coefficient_1e-10_m3_C": -0.511}]}, "magnetoresistance": {"about": "The rise of the resistivity in a field, in % and to no finer than 0.001, for equal paths. It depends only on the field times the path. A mean is over fields and currents along x, y and z. These values have no lab check.", "transverse_mean": {"r²SCAN": {"100 T nm": 0.69, "1000 T nm": 20.0}, "PBEsol": {"100 T nm": 0.74, "1000 T nm": 23.0}, "LAK": {"100 T nm": 0.63, "1000 T nm": 17.0}, "HSE06": {"100 T nm": 0.78, "1000 T nm": 23.0}}, "longitudinal_mean": {"r²SCAN": {"100 T nm": 0.29, "1000 T nm": 6.1}, "PBEsol": {"100 T nm": 0.32, "1000 T nm": 6.6}, "LAK": {"100 T nm": 0.29, "1000 T nm": 6.1}, "HSE06": {"100 T nm": 0.36, "1000 T nm": 6.9}}, "in_r²SCAN_at_100_T_nm": {"field along x": {"current along x": 0.22, "current along y": 0.43, "current along z": 1.3}, "field along y": {"current along x": 0.43, "current along y": 0.22, "current along z": 1.3}, "field along z": {"current along x": 0.33, "current along y": 0.33, "current along z": 0.42}}}, "Fermi_surface": {"r²SCAN": {"rho_lambda_1e-16_ohm_m2": {"along a": 12.3, "along c": 20.7, "mean": 14.3}, "mean_speed_1e5_m_s": 8.38, "ballistic_conductance_1e15_S_m2": {"(0001)": 0.416, "(10-10)": 0.568, "(11-20)": 0.563, "(10-11)": 0.536}}, "PBEsol": {"rho_lambda_1e-16_ohm_m2": {"along a": 11.8, "along c": 18.8, "mean": 13.5}, "mean_speed_1e5_m_s": 7.91, "ballistic_conductance_1e15_S_m2": {"(0001)": 0.452, "(10-10)": 0.597, "(11-20)": 0.59, "(10-11)": 0.567}}, "LAK": {"rho_lambda_1e-16_ohm_m2": {"along a": 12.6, "along c": 21.5, "mean": 14.7}, "mean_speed_1e5_m_s": 8.4, "ballistic_conductance_1e15_S_m2": {"(0001)": 0.402, "(10-10)": 0.554, "(11-20)": 0.55, "(10-11)": 0.521}}, "HSE06": {"rho_lambda_1e-16_ohm_m2": {"along a": 11.9, "along c": 18.9, "mean": 13.6}, "mean_speed_1e5_m_s": 10.1, "ballistic_conductance_1e15_S_m2": {"(0001)": 0.447, "(10-10)": 0.594, "(11-20)": 0.585, "(10-11)": 0.566}}}, "at_0_K": {"Hall_coefficient_1e-10_m3_C": {"r²SCAN": {"equal_mean_free_paths": {"field along a": 2.3, "field along c": 3.62, "mean": 2.74}, "equal_relaxation_times": {"field along a": 3.0, "field along c": 3.98, "mean": 3.33}}}, "largest_change_of_a_component_with_finer_meshes_and_sheets_in_r²SCAN": {"equal_mean_free_paths": {"1e-10_m3_C": 0.005, "percent_of_the_largest_component": 0.1}, "equal_relaxation_times": {"1e-10_m3_C": 0.005, "percent_of_the_largest_component": 0.1}}}, "copper_calculated_likewise": {"Hall_coefficient_at_295_K_1e-10_m3_C": {"with_the_phonons'_scattering": {"r²SCAN": -0.399, "PBEsol": -0.389, "RPBE": -0.477}, "equal_mean_free_paths": {"r²SCAN": -0.357, "PBEsol": -0.358, "LAK": -0.35, "HSE06": -0.375}, "equal_relaxation_times": {"r²SCAN": -0.452, "PBEsol": -0.453, "LAK": -0.444, "HSE06": -0.472}}, "transverse_magnetoresistance_at_100_T_nm_percent": {"r²SCAN": 0.027, "PBEsol": 0.027, "LAK": 0.027, "HSE06": 0.028}}, "structure_in_r²SCAN": {"conventional_cell": {"lengths_A": [4.0061, 4.0061, 4.8662], "angles_deg": [90.0, 90.0, 120.0]}, "primitive_vectors_A": [[4.0061, 0.0, 0.0], [-2.0031, 3.4694, 0.0], [0.0, 0.0, 4.8662]], "fractional_sites": [["Al", 0.0, 0.0, 0.0], ["Al", 0.3333, 0.6667, 0.6483], ["Al", 0.6667, 0.3333, 0.3517], ["Ni", 0.3333, 0.6667, 0.1461], ["Ni", 0.6667, 0.3333, 0.8539]]}, "notes_on_the_results": {"doubts": ["In HSE06 the program warned of a possible lower state, with a gap or unpaired spins, though true metals can get that warning too. None was searched for."]}, "run_times": ["r²SCAN relaxation of the crystal, with a search for lower electronic states, in our DFT code (5 atoms): 76 s on 16 vCPUs (AMD EPYC).", "r²SCAN Fermi sheets at 295 K, with their orbits in a magnetic field, in our DFT code (5 atoms): 142 s on 16 vCPUs (AMD EPYC).", "r²SCAN Fermi sheets at 0 K, with their orbits in a magnetic field, in our DFT code, 2 runs (5 atoms): 10 to 22 s each on 16 vCPUs (AMD EPYC).", "PBEsol Fermi sheets at 295 K, with their orbits in a magnetic field, in our DFT code (5 atoms): 58 s on 16 vCPUs (AMD EPYC).", "LAK Fermi sheets at 295 K, with their orbits in a magnetic field, in our DFT code (5 atoms): 49 s on 16 vCPUs (AMD EPYC).", "HSE06 Fermi sheets at 295 K, with their orbits in a magnetic field, in our DFT code (5 atoms): 64 s on 16 vCPUs (AMD EPYC).", "r²SCAN phonons and their Hall coefficient, in our DFT code (5 atoms): 453 s on 32 vCPUs (AMD EPYC)."]}